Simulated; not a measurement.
{"formula": "ScAu2Al2", "space_group": "I4/mmm", "property": "Bader charges", "method": {"name": "r²SCAN, with Bader's analysis of the density", "program": "our DFT code", "known_error": "In our tests on over 100 crystals, our DFT code's and VASP's mean charges of an element differed by 0.01 e in the median, and by about 0.3 e at most, in perchlorates, where our DFT code's match a calculation with all the electrons."}, "notes": ["A Bader charge is not an oxidation state: in a salt it's usually smaller, and in an alloy it also counts how the atoms share the space.", "Our own script averages the atoms' charges, and gives any maximum of the density on a bond between two like atoms of a non-metal or metalloid to those atoms.", "Electrons between the atoms, as in an electride, count as an atom's unless the density has a maximum there.", "The values leave out spin–orbit coupling."], "values": {"mean_charges_e": {"Sc": 1.69, "Au": -2.65, "Al": 1.8}, "mean_basin_volumes_Å3": {"Sc": 12.4, "Au": 32.4, "Al": 7.5}}, "structure": {"cell": {"a": 3.924, "c": 11.981}, "sites": [["Sc", "2a", 0, 0, 0], ["Au", "4e", 0, 0, 0.3883], ["Al", "4d", 0, 0.5, 0.25]], "relaxed_in": "r²SCAN", "starting_structure": "a calculated one from the Alexandria database"}, "ground_state": {"method": "r²SCAN", "program": "our DFT code", "energy_above_hull_meV_per_atom": 80, "magnetic_order": "none"}, "run_times": {"this_property": ["Our DFT code, r²SCAN single point with Bader charges (5 atoms, 972 k-points): 11 s on 4 vCPUs (Intel Xeon)."]}}